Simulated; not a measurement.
{"formula": "SrRuPdAs2", "space_group": "I-4m2", "property": "Mössbauer parameters", "of": {"nucleus": "99Ru"}, "method": {"name": "r²SCAN", "program": "dft", "known_error": "In our tests its isomer shifts missed 11 measured ones by 0.06 mm/s on average, of a range of 1.9."}, "notes": ["The parameters are for atoms at rest. Velocities are for the γ ray of 89.4 keV. The coupling is eQVzz, for the excited level's tabulated quadrupole moment Q of +231 mb (Stone, IAEA, INDC(NDS)-0833, 2021).", "The hyperfine field rests on the calculated magnetic order, leaves out its orbital and dipolar parts, which can be as large, and isn't given as a value. In our tests on two oxides, with parallel spins, it was 0.9 and 2.9 times the measured one.", "The isomer shift is against Ru metal, from the density at the nucleus by a straight line that is fitted to the measured shifts of 11 sites. Four of those are complex ions, which we calculated in salts of our own choice. We haven't compared this nucleus's calculated couplings with measured ones.", "The gradients are those of the magnetic state, whose order, uneven filling of the orbitals or slight distortion can give a site a gradient or an asymmetry that the structure's symmetry forbids."], "caution": "Some of these results are doubtful; see the notes after them.", "values": {"sites": {"Ru": {"isomer_shift_mm_per_s": -0.57, "quadrupole_coupling_mm_per_s": -0.15, "Vzz_1e21_V_per_m2": -1.99, "asymmetry": 0, "Vzz_axis": "along c", "contact_hyperfine_field_T": null}}}, "structure": {"cell": {"a": 4.067, "c": 12.284}, "sites": [["Sr", "2a", 0, 0, 0], ["Ru", "2c", 0, 0.5, 0.25], ["Pd", "2d", 0, 0.5, 0.75], ["As", "4e", 0, 0, 0.364]], "relaxed_in": "r²SCAN", "starting_structure": "a calculated one from the Alexandria database"}, "ground_state": {"method": "r²SCAN", "program": "dft", "energy_above_hull_meV_per_atom": 99, "magnetic_order": "ferromagnetic", "kind_of_order_is_decided_in_this_method": false}, "notes_on_the_results": {"notes": ["At Ru, a coarser mesh of k-points changes the quadrupole coupling by 0.01 mm/s.", "At Ru the calculation gives a contact hyperfine field of −2.2 T, counted as positive along the crystal's net spin moment.", "By Löwdin's projections, Ru's d orbitals hold 7.44 electrons, and dxy + dx²−y² − (dxz + dyz)/2 − dz² is −0.17, with z along the axis of Vzz. These counts move charge from anions to cations, so they compare only between sites with like neighbours, and to about 0.03 electron. A positive imbalance makes Vzz more positive, but uneven p orbitals, which aren't counted, often outweigh it.", "The remaining notes are on the crystal's structure and ground state.", "The magnetic order is undecided, since the lowest states are too close to rank with confidence. DFT often gives a metal weak moments that the real one lacks, so this one's may not be real."]}, "run_times": {"this_property": ["r²SCAN single point with electric field gradients (5 atoms, 4,000 k-points, spin-polarised): 77 s on 16 vCPUs (AMD EPYC).", "r²SCAN single point with electric field gradients (5 atoms, 1,944 k-points, spin-polarised): 3.5 min on 4 vCPUs (Intel Xeon).", "r²SCAN single point (5 atoms, 864 k-points, spin-polarised): 2.1 min on 4 vCPUs (Intel Xeon).", "Together these used 43 vCPU-minutes."]}}